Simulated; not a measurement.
{"formula": "Ce3Pd3Bi4", "space_group": "I-43d", "property": "orbital make-up of the electronic states", "method": {"name": "r²SCAN+rVV10, with Löwdin's projections of the states", "program": "our DFT code", "known_error": "In our tests on 61 crystals, our DFT code and VASP agreed within 0.05 eV on a centre and 1 point on a share nine times in ten, but another choice of orbitals often changes a share by 10 to 60% of itself, and typically moves a centre by 0.1 eV, or by 0.3 for an early metal's d and 0.7 for a metal's p."}, "notes": ["Our DFT code projects the states on free atoms' orbitals, made orthogonal by Löwdin's method, and our own script averages over energy, so counts and shares are approximate.", "A shell's centre is the mean energy of the middle 80% of its filled states, over all its element's atoms, and its marks are the means around their 10% and 90% points. Its count includes its share of the bonds, so a formally empty shell has one too.", "Energies are from the Fermi level, and states are counted down to −12 eV, or −17 for Ce 5d, Bi 6s and Bi 6p. A shell may have gaps between its marks, so its centre is a mean and needn't be a level. Weight in a distant band can pull a mark far out, and the centre too.", "Densities of states are of both spins, and are converged to about 5%, except beside narrow peaks and in dips. Those at the Fermi level are averaged over about 0.1 eV, so beside a steep edge they take in its tail.", "The rest of the states lies in shells that aren't named, such as most elements' outer s, or in no orbital, as between the atoms. Most metals' empty p shells aren't projected on, so their neighbours' counts and shares take in part of that weight.", "The d shell of Ce is wide enough to take in part of the neighbours' states, so its weight in the filled states and at the Fermi level can be too high.", "These states are calculated without spin–orbit coupling, which would split Bi 6p and Ce 4f.", "The remaining notes are on the crystal's structure and ground state.", "r²SCAN leaves the 4f electron of trivalent Ce at the Fermi level, which can make an insulator a metal. A partly filled 4f shell has several states in r²SCAN, and a calculation can end in one that is up to 0.1 eV per atom above the lowest.", "r²SCAN+rVV10 can give a metal moments that are too large, or that the real one lacks, and can choose the wrong order."], "caution": "The crystal's structure or ground state is in some doubt; see the notes after the results.", "structure": {"cell": {"a": 10.039}, "sites": [["Ce", "12a", 0.375, 0, 0.25], ["Pd", "12b", 0.875, 0, 0.25], ["Bi", "16c", 0.0843, 0.0843, 0.0843]], "relaxed_in": "r²SCAN+rVV10", "starting_structure": "a calculated one from the Materials Project"}, "values": {"filled_shells": {"Ce 5d": {"electrons_per_atom": 2.2, "centre_eV": -2.1, "lower_mark_eV": null, "upper_mark_eV": -0.3}, "Ce 4f": {"electrons_per_atom": 1.1, "centre_eV": -0.39, "lower_mark_eV": -1.9, "upper_mark_eV": -0.1}, "Pd 4d": {"electrons_per_atom": 9.3, "centre_eV": -3.15, "lower_mark_eV": -4.1, "upper_mark_eV": -1.7}, "Bi 6s": {"electrons_per_atom": 1.7, "centre_eV": -10.82, "lower_mark_eV": -11.4, "upper_mark_eV": -7.1}, "Bi 6p": {"electrons_per_atom": 3.4, "centre_eV": -2.36, "lower_mark_eV": -4.5, "upper_mark_eV": -0.4}}, "states_at_the_fermi_level_per_eV_per_atom": 0.86, "mean_states_per_eV_per_atom_in_ranges_from_the_fermi_level": {"−1.5 to 0 eV": 0.95, "−0.3 to 0 eV": 1.25, "0 to 0.3 eV": 0.81, "0 to 1.5 eV": 2.13}, "shares_at_the_fermi_level_percent": {"Ce 4f": 46, "Bi 6p": 25, "Ce 5d": 17, "Pd 4d": 7, "Bi 6s": 1, "the rest": 4}, "states_at_the_fermi_level_per_eV_per_atom_of_its_element": {"Ce 5d": 0.5, "Ce 4f": 1.31, "Pd 4d": 0.21, "Bi 6s": 0.017, "Bi 6p": 0.53}}, "ground_state": {"method": "r²SCAN+rVV10", "program": "our DFT code", "energy_above_hull_meV_per_atom": 12, "magnetic_order": "ferrimagnetic", "kind_of_order_is_decided_in_this_method": false}, "notes_on_the_results": {"notes": ["Part of Ce 5d lies far down, among the s bands, which pull its lower mark down to −7.0 eV, so that isn't given as a value.", "Within 1.5 eV of the Fermi level the density of states, per eV and atom and averaged over about 0.1 eV, is highest (7.50) at +1.45 eV. Within 1.5 eV of the Fermi level it is lowest (0.15) at +1.05 eV.", "The remaining notes are on the crystal's structure and ground state.", "The magnetic order is undecided, since the lowest states are too close to rank with confidence.", "The magnetic order is in doubt, since the runs that ranked the orders may have filled the orbitals differently.", "In its magnetic order, a distortion shifts atoms by up to 0.01 Å, which is averaged out in the structure that is given."]}, "run_times": {"this_property": ["Our DFT code, r²SCAN+rVV10 single point with density of states (20 atoms, 5×5×5 k-mesh, 10×10×10 k-mesh for the density of states, spin-polarised): 26 min on 16 vCPUs (Intel Xeon)."]}}